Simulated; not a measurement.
{"formula": "Eu4PdPt3", "space_group": "Pmm2", "property": "magnetic ground state among collinear orders", "method": {"name": "r²SCAN", "program": "dft", "known_error": "On compounds whose moments are Eu's in our tests, it told rightly whether a magnet has a net moment or is an antiferromagnet in 40 of 65, gave a net moment to 25 of the 51 antiferromagnets, and gave moments to all 6 that have no magnetic order. Its competing phases and elements may have used any of our builds. Put on one zero, their energies agreed within 0.13 meV per atom in nine of ten, but about one magnetic run in fifty ended in another state."}, "notes": ["The moments are spins alone, and a site's is that within a sphere whose radius is about 0.4 of its atom's shortest bond.", "A label such as Eu1 counts that element's sites, in the structure's order.", "The values with spin–orbit coupling rest on a further run, with no atom moved and the spins started along c. All the others leave it out.", "The polarisation is averaged over about 0.1 eV.", "Eu's filled 4f levels lie too high, and can add states of one spin at the Fermi level, so the polarisation may be far too large.", "r²SCAN puts Eu's filled 4f levels too high, which narrows the gap of a compound of divalent Eu or closes it, and its volume can be 5% too small. It also binds trivalent Eu too weakly, by about 0.6 eV for each Eu atom beyond its usual error, in our test against measurement.", "r²SCAN can choose the wrong magnetic order in a metal."], "caution": "Some of these results are doubtful; see the notes after them.", "values": {"magnetic_order": "ferromagnetic", "kind_of_order_is_decided_in_this_method": true, "net_moment_μB_per_formula_unit": 27.57, "magnetisation_T": 1.65, "site_moments_μB": {"Eu1": 6.72, "Eu2": 6.71, "Eu3": 6.71, "Eu4": 6.74, "Pd": -0.08, "Pt1": -0.1, "Pt2": -0.11, "Pt3": -0.11}, "spin_polarisation_at_fermi_level_percent": 88, "with_spin_orbit": {"sizes_of_spin_moments_μB": {"Eu": 6.68}, "net_spin_moment_μB_per_formula_unit": 27.52}, "without_it_on_the_same_k_points": {"sizes_of_spin_moments_μB": {"Eu": 6.72}, "net_spin_moment_μB_per_formula_unit": 27.66}, "list_of_orders": [{"order": "parallel spins", "energy_meV_per_magnetic_atom": 0}, {"order": "spins opposed in none of the Eu1–Eu2 pairs at 3.76 Å, all of the Eu3–Eu4 pairs at 3.80 Å, none of the Eu2–Eu3 pairs at 3.82 Å and none of the Eu1–Eu4 pairs at 3.87 Å", "energy_meV_per_magnetic_atom": 6.0}, {"order": "spins opposed in none of the Eu1–Eu2 pairs at 3.76 Å, none of the Eu3–Eu4 pairs at 3.80 Å, none of the Eu2–Eu3 pairs at 3.82 Å and all of the Eu1–Eu4 pairs at 3.87 Å", "energy_meV_per_magnetic_atom": 6.8}, {"order": "spins opposed in all of the Eu1–Eu2 pairs at 3.76 Å, none of the Eu3–Eu4 pairs at 3.80 Å, none of the Eu2–Eu3 pairs at 3.82 Å and none of the Eu1–Eu4 pairs at 3.87 Å", "energy_meV_per_magnetic_atom": 13.7}]}, "structure": {"cell": {"a": 4.019, "b": 4.407, "c": 10.999}, "sites": [["Eu", "1a", 0, 0, 0], ["Eu", "1b", 0, 0.5, 0.277], ["Eu", "1c", 0.5, 0, 0.4944], ["Eu", "1d", 0.5, 0.5, 0.7764], ["Pd", "1a", 0, 0, 0.7163], ["Pt", "1b", 0, 0.5, 0.5561], ["Pt", "1c", 0.5, 0, 0.2189], ["Pt", "1d", 0.5, 0.5, 0.0543]], "relaxed_in": "r²SCAN", "starting_structure": "a guess, made by putting other elements into another crystal's structure, and relaxing or resizing it with learned potentials"}, "ground_state": {"method": "r²SCAN", "program": "dft", "energy_above_hull_meV_per_atom": 1}, "notes_on_the_results": {"notes": ["By their coarse meshes of k-points, the list's energies can be several meV off.", "This is the lowest state found from 29 collinear starts. The list's distances and energies, per Eu, are from rougher runs with fewer k-points, on the structure relaxed from parallel spins. With the full k-points, and relaxed only where that promised a gain, the best other state of short period (spins opposed in none of the Eu1–Eu2 pairs at 3.76 Å, all of Eu3–Eu4 at 3.80 Å, all of Eu2–Eu3 at 3.82 Å and none of Eu1–Eu4 at 3.87 Å) lies 10.8 meV per Eu higher. An order that turns over less often, as with two layers up and two down, or unevenly, as with one spin in four, lies closer to parallel spins, at +5.8 meV per Eu with the full k-points, but isn't counted as the best other state. At least one more order whose period is longer than the shortest in its direction lies closer too, and isn't counted either. The list leaves out further states, from +7.5 up.", "Spin–orbit coupling takes the ground state's density of states at the Fermi level from 1.21 to 1.97 per eV per atom. So large a change may come from a sharp peak, and is then unreliable."]}}